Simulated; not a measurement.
{"formula": "CaBi4S7", "space_group": "Cm", "property": "quasiparticle band gap", "method": {"name": "G₀W₀ from r²SCAN, without phonons or spin–orbit coupling, but for the values that name the coupling", "program": "dft", "known_error": "In our tests on nine simple compounds of Tl, Pb or Bi, G₀W₀ from r²SCAN was 0.3 eV too wide on average with spin–orbit coupling."}, "notes": ["For the gap with spin–orbit coupling, each band edge is moved as the coupling moves it in r²SCAN.", "The DFT code gives the quasiparticle levels, and our own scripts extrapolate them in plane waves and k-points and interpolate them onto a denser mesh of k-points.", "Coordinates of k are in the reciprocal axes of the conventional cell."], "structure": {"cell": {"a": 13.419, "b": 3.987, "c": 11.855, "beta": 104.1}, "sites": [["Ca", "2a", 0, 0, 0], ["Bi", "2a", 0.1259, 0, 0.4453], ["Bi", "2a", 0.2505, 0, 0.8616], ["Bi", "2a", 0.425, 0, 0.5844], ["Bi", "2a", 0.767, 0, 0.1867], ["S", "2a", 0.0703, 0, 0.656], ["S", "2a", 0.1399, 0, 0.2152], ["S", "2a", 0.3804, 0, 0.072], ["S", "2a", 0.4801, 0, 0.3836], ["S", "2a", 0.6421, 0, 0.9705], ["S", "2a", 0.7868, 0, 0.4591], ["S", "2a", 0.8569, 0, 0.7868]], "relaxed_in": "r²SCAN+rVV10", "starting_structure": "a calculated one from the Alexandria database"}, "values": {"band_gap_eV": 1.73, "gap_type": "direct, or nearly so", "valence_top_at": "zone-boundary point k = (1, 0, −0.5)", "conduction_bottom_at": "zone-boundary point k = (1, 0, −0.5)", "least_direct_gap_eV": 1.73, "numerical_error_eV": 0.06, "quasiparticle_weight_at_valence_top": 0.75, "quasiparticle_weight_at_conduction_bottom": 0.79, "gap_between_the_same_states_in_r²SCAN_eV": 1.39, "gap_between_the_same_states_with_bare_exchange_eV": 6.3, "band_gap_with_spin_orbit_eV": 1.05, "gap_type_with_spin_orbit": "indirect, but nearly direct", "conduction_bottom_with_spin_orbit_at": "near k = (0.96, 0, −0.29)", "least_direct_gap_with_spin_orbit_eV": 1.1}, "ground_state": {"method": "r²SCAN+rVV10", "program": "dft", "energy_above_hull_meV_per_atom": 24, "band_gap_eV": 1.37, "band_gap_with_spin_orbit_eV": 0.71, "magnetic_order": "none"}, "notes_on_the_results": {"notes": ["G₀W₀ starts from r²SCAN without rVV10, whose gap on this structure is 1.39 eV.", "Other k-points, in another valley or along a flat band, lie so near an edge in energy that whether the gap is direct is too close to tell. Taken at face value, the conduction band is about as high at the zone-boundary point k = (1, 0, 0) as at the zone-boundary point k = (1, 0, −0.5).", "On 36 k-points, with the screening and the empty bands cut off at 100 eV, G₀W₀'s gap is an unconverged 1.65 eV. Extrapolating the mesh, from 24 and 36 points, changes that by −0.03 eV. Extrapolating the basis, by runs with harder PAW files and cutoffs of up to 260 eV on a coarser mesh, and by a remainder that is fitted to higher cutoffs in small cells, changes it by +0.12 eV. An edge lies between the mesh's points, where the correction is interpolated. The numerical error is about ±0.06 eV, mostly from the basis."]}, "run_times": {"this_property": ["G₀W₀@r²SCAN quasiparticle energies with their ground state, 3 runs (12 atoms): from 46 s (4 k-points, 1,552 bands, 165 eV screening cutoff) to 89 s (36 k-points, 754 bands, 100 eV screening cutoff) on 16 vCPUs (Intel Xeon), summing to 3.2 min.", "G₀W₀@r²SCAN quasiparticle energies with their ground state, 2 runs (12 atoms, 4 k-points): 26 s (754 bands, 100 eV screening cutoff) and 60 s (823 bands, 105 eV screening cutoff) on 4 vCPUs (Intel Xeon).", "G₀W₀@r²SCAN quasiparticle energies with their ground state (12 atoms, 4 k-points, 3,000 bands, 260 eV screening cutoff): 43 s on 60 vCPUs (Intel Xeon).", "r²SCAN+rVV10 single point with band energies, 2 runs (12 atoms, 36 k-points): 14 s (bands at 1 k-point) and 18 s (bands at 13 k-points) on 4 vCPUs (Intel Xeon).", "r²SCAN single point, 2 runs (12 atoms): 11 s (36 k-points) and 22 s (150 k-points) on 4 vCPUs (AMD EPYC).", "r²SCAN single point with band energies (12 atoms, 36 k-points, bands at 79 k-points): 13 s on 16 vCPUs (AMD EPYC).", "r²SCAN single point with band energies, 2 runs (12 atoms, 36 k-points): 17 s (bands at 21 k-points) and 18 s (bands at 10 k-points) on 4 vCPUs (AMD EPYC).", "r²SCAN+SOC single point with band energies (12 atoms, 36 k-points, with a search for the band edges over many further k-points): 16 s on 16 vCPUs (AMD EPYC).", "r²SCAN single point with band energies (12 atoms, 36 k-points, bands at 1 k-point): 12 s on 4 vCPUs (Intel Xeon).", "Together these used 1.9 vCPU-hours."]}}